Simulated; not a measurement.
{"formula": "Sc4CuAgAu2", "space_group": "R-3m", "property": "relaxed structure and formation energy", "method": {"name": "r²SCAN", "program": "our DFT code", "known_error": "On alloys and other crystals with few anions or none in our tests, it missed measured formation enthalpies by 0.05 eV per atom and volumes by 1.5% on average. Its competing phases and elements may have used any of our builds. Put on one zero, their energies agreed within 0.13 meV per atom in nine of ten, but about one magnetic run in fifty ended in another state."}, "notes": ["A learned potential took the relaxation's first steps, and DFT finished it. No distortion of lower symmetry was looked for, except any that an order of spins or orbitals brings, so the crystal may be unstable against one.", "The values with spin–orbit coupling rest on a further run, with no atom moved. All the others leave it out. In our tests on six compounds, our DFT code and VASP differed by 0.01 eV per atom on average in the coupling's effect on the formation energy.", "The hull is built from a list of measured and predicted phases of these elements, in the same method. Most of those were relaxed by a learned potential and then loosely by DFT, which in a few left the potential's cell as it was.", "In our tests the cohesive energies of 22 transition metals missed by 0.4 eV per atom on average, and a compound carries its elements' errors in proportion.", "The states at the Fermi level are averaged over about 0.1 eV.", "A label such as Sc1 counts that element's sites, in the structure's order.", "The formation energy is relative to hcp Sc (ferromagnetic in r²SCAN, unlike the real metal; the moments lower that metal by about 40 meV per Sc atom), fcc Cu, fcc Ag and fcc Au.", "Our list of phases has no other structure of this formula, so none was compared."], "values": {"formation_energy_eV_per_atom": -0.574, "energy_above_hull_meV_per_atom": 11, "cohesive_energy_eV_per_atom": 4.29, "band_gap_eV": 0.0, "states_at_fermi_level_per_eV_per_atom": 0.6, "unenhanced_sommerfeld_coefficient_mJ_per_K2_per_mol_of_atoms": 1.41, "density_g_per_cm3": 8.18, "volume_Å3_per_atom": 18.91, "magnetic_order": "none", "formation_energy_with_spin_orbit_eV_per_atom": -0.598, "band_gap_with_spin_orbit_eV": 0.0, "states_at_fermi_level_with_spin_orbit_per_eV_per_atom": 0.58, "dimensions_of_bonding": 3, "is_polar": false, "nearest_neighbours_Å": {"Sc–Cu": 2.83, "Sc–Au": 2.87, "Sc–Ag": 2.93}, "neighbours": {"Sc1": "1 Cu at 2.83 Å, 4 Au (3 at 2.87 and 1 at 2.95 Å), 3 Ag at 2.93 Å and 6 Sc (3 at 3.35 and 3 at 3.45 Å)", "Sc2": "4 Au (1 at 2.87 and 3 at 2.94 Å), 3 Cu at 2.88 Å, 1 Ag at 2.98 Å and 6 Sc (3 at 3.28 and 3 at 3.35 Å)", "Cu": "8 Sc (2 at 2.83 and 6 at 2.88 Å) and 6 Au at 3.38 Å", "Ag": "8 Sc (6 at 2.93 and 2 at 2.98 Å) and 6 Au at 3.34 Å", "Au": "8 Sc (4 at 2.87, 3 at 2.94 and 1 at 2.95 Å), 3 Ag at 3.34 Å and 3 Cu at 3.38 Å"}, "lowest_mixture_of_other_formulas": [{"formula": "Sc2Au", "space_group": "Pnma", "share_of_atoms": 0.455, "formation_energy_eV_per_atom": -0.715, "structure_is_from": "the Materials Project"}, {"formula": "ScAu", "space_group": "Cmcm", "share_of_atoms": 0.196, "formation_energy_eV_per_atom": -0.86, "structure_is_by_analogy": true}, {"formula": "ScAg2", "space_group": "I4/mmm", "share_of_atoms": 0.188, "formation_energy_eV_per_atom": -0.292, "structure_is_from": "the Materials Project"}, {"formula": "Sc2Cu7", "space_group": "C2/m", "share_of_atoms": 0.161, "formation_energy_eV_per_atom": -0.219, "structure_is_from": "our own calculations"}], "energy_above_that_mixture_meV_per_atom": 11}, "structure": {"cell": {"a": 4.748, "c": 23.242}, "sites": [["Sc", "6c", 0, 0, 0.1216], ["Sc", "6c", 0, 0, 0.3719], ["Cu", "3a", 0, 0, 0], ["Ag", "3b", 0, 0, 0.5], ["Au", "6c", 0, 0, 0.2486]], "relaxed_in": "r²SCAN", "before_relaxation": {"source": "a calculated one from the Alexandria database", "space_group": "R-3m", "cell": {"a": 4.786, "c": 23.405}, "sites": [["Sc", "6c", 0, 0, 0.1216], ["Sc", "6c", 0, 0, 0.3719], ["Cu", "3a", 0, 0, 0], ["Ag", "3b", 0, 0, 0.5], ["Au", "6c", 0, 0, 0.2486]]}}, "notes_on_the_results": {"notes": ["The ScAu in the mixture lies 5 meV per atom below a measured form, which is in space group Pm-3m (COD 1510291).", "No lower state came from starting with parallel spins."]}, "run_times": {"relaxation_and_ground_state": ["The learned potential PET-MAD, first guess at the structure, which DFT may not use (8 atoms): 11 s on 4 vCPUs (AMD EPYC).", "Our DFT code, r²SCAN single point, 5 runs (8 atoms): from 8 s (256 k-points, light settings) to 21 s (784 k-points) on 4 vCPUs (AMD EPYC), summing to 66 s.", "Our DFT code, r²SCAN relaxation (8 atoms, 256 k-points, 5 steps): 21 s on 4 vCPUs (AMD EPYC).", "Our DFT code, r²SCAN single point with band energies (8 atoms, 338 k-points, bands at 154 k-points): 9 s on 16 vCPUs (AMD EPYC).", "Our DFT code, r²SCAN single point with density of states (8 atoms, 108 k-points, 864-point k-mesh for the density of states): 12 s on 4 vCPUs (AMD EPYC).", "Our DFT code, r²SCAN+SOC single point with density of states (8 atoms, 108 k-points, 864-point k-mesh for the density of states): 21 s on 16 vCPUs (AMD EPYC).", "Together these used 15 vCPU-minutes."]}}